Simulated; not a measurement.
{"formula": "La3Mg2Sb3O14", "space_group": "R-3m", "property": "refractive index and optical absorption", "method": {"name": "r²SCAN by independent particles, moved to HSE06's gap, without excitons, local fields, phonons or spin–orbit coupling", "program": "dft", "known_error": "In our tests on 54 crystals with direct gaps over 1.2 eV, it missed the refractive index measured below the gap by 3% on average, while Abbe numbers were about a quarter too high, and absorption near the edge was often only half the measured."}, "notes": ["If p, d or f levels of Sb form a band edge, spin–orbit coupling mixes them, which can brighten a weak or forbidden transition, though not one that parity forbids, and can shrink the spread between polarisations. r²SCAN misplaces the f levels of La, so the transitions from or to them are unreliable.", "The remaining notes are on the crystal's structure and ground state.", "The gap in r²SCAN is typically 20 to 30% too narrow, by our tests."], "caution": "Some of these results are doubtful; see the notes after them.", "structure": {"cell": {"a": 7.497, "c": 17.744}, "sites": [["La", "9d", 0.5, 0, 0.5], ["Mg", "3a", 0, 0, 0], ["Mg", "3b", 0, 0, 0.5], ["Sb", "9e", 0.5, 0, 0], ["O", "6c", 0, 0, 0.111], ["O", "18h", 0.1327, 0.8673, 0.687], ["O", "18h", 0.1422, 0.8578, 0.4413]], "relaxed_in": "r²SCAN", "starting_structure": "a calculated one from the Open Quantum Materials Database"}, "values": {"refractive_index_at_long_wavelengths": 1.92, "electronic_permittivity": 3.69, "refractive_index_at_589_nm": 1.95, "refractive_index_at_589_nm_by_polarisation": {"across c": 1.95, "along c": 1.96}, "birefringence_at_long_wavelengths": 0.009, "birefringence_at_589_nm": 0.01, "abbe_number": 42, "onset_of_direct_absorption_at_1_per_μm_eV": 4.88, "onset_above_band_gap_eV": 0.25, "onset_of_direct_absorption_at_10_per_μm_eV": 5.64, "direct_absorption_at_589_nm_per_μm": 0, "efficiency_of_an_ideal_solar_cell_0.5_μm_thick_by_direct_absorption_percent": 0.0}, "ground_state": {"method": "r²SCAN", "program": "dft", "energy_above_hull_meV_per_atom": 7, "magnetic_order": "none"}, "notes_on_the_results": {"notes": ["Every transition is moved up by 0.98 eV, which makes the least direct gap 4.64 eV, as in HSE06. That is also its band gap.", "The transition across r²SCAN's least direct gap, at Γ, is weak: its Kane energy 2|p|²/m is 0.03 eV, as a mean over polarisations (0.05 across c and 0.00 along c). That is summed over the 2 transitions within about 0.03 eV of the lowest. The first transition at that point whose mean Kane energy is 1 eV or more lies 0.22 eV higher.", "Some polarisation reaches 1 per μm at 4.87 eV, and at 5.16 eV all of them do, a spread of 0.29 eV. By axis, it is first reached at 4.87 eV across c and 5.16 eV along c.", "Up to 12 eV, the mean ε₂, smoothed, has a peak of 5.5 at 10.3 eV.", "Spin–orbit coupling, which is left out, narrows the least direct gap by 0.07 eV, and may move the onsets by as much.", "The onsets share the error of HSE06's gap. In our tests on crystals other than halides to which it gave 4 to 6 eV, HSE06 missed 14 measured band gaps by 0.4 eV on average, nearly always too narrow, and 28 edges of absorption by as much, either way.", "The remaining notes are on the crystal's structure and ground state.", "The crystal lies 7 meV per atom above another structure of this formula, one from our own calculations in space group Cm."]}, "run_times": {"this_property": ["HSE06 single point with band energies (22 atoms, 3×3×3 k-mesh, bands at 3 k-points): 28 s on 16 vCPUs (AMD EPYC).", "r²SCAN single point with independent-particle optics, 2 runs (22 atoms, 4×4×4 k-mesh): 18 s (1 k-point for the optics, 74 empty bands) and 8.7 min (100 empty bands) on 4 vCPUs (AMD EPYC).", "Together these used 43 vCPU-minutes."]}}